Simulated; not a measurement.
{"formula": "Bi2NiO6", "space_group": "Pnnm", "property": "dielectric response", "method": {"name": "PBEsol+U (U = 6.2 eV on Ni) perturbation theory, at 0 K, in its magnetic order and averaged over that order's domains", "program": "dft", "known_error": "In our tests of PBEsol on magnetic insulators, nearly all with a U, the electronic permittivity was typically 17% above the measured one (17 crystals, whose mean errors ran from 5 to 40%), and the static one typically 15% off, mostly too high, and at worst by about 43% (19, many measured at room temperature)."}, "notes": ["The remaining notes are on the crystal's structure and ground state.", "In our tests on oxides of divalent Mn or Ni, the gap in r²SCAN with a U was mostly too narrow, by up to 1.8 eV.", "r²SCAN+U can choose the wrong magnetic order, or give one to a crystal that really has none."], "caution": "The crystal's structure or ground state is in some doubt; see the notes after the results.", "values": {"static_permittivity": null, "electronic_permittivity": null, "ionic_permittivity": null, "refractive_index": null, "principal_refractive_indices": null, "birefringence": null, "reflectance_below_the_gap": null, "electronic_polarisability_Å3_per_formula_unit": null, "static_permittivity_tensor": null, "electronic_permittivity_tensor": null, "born_charges_e": null, "infrared_active_frequencies_cm-1": null, "permittivity_that_each_adds": null, "other_optical_frequencies_cm-1": null, "highest_polar_longitudinal_frequency_cm-1": null}, "structure": {"cell": {"a": 4.893, "b": 5.418, "c": 8.948}, "sites": [["Bi", "4e", 0, 0, 0.1867], ["Ni", "2c", 0, 0.5, 0], ["O", "4g", 0.1968, 0.178, 0], ["O", "8h", 0.2313, 0.6646, 0.1632]], "relaxed_in": "r²SCAN+U (U = 2.4 eV on Ni)", "starting_structure": "a calculated one from the Alexandria database"}, "ground_state": {"method": "r²SCAN+U", "program": "dft", "energy_above_hull_meV_per_atom": 45, "magnetic_order": "antiferromagnetic"}, "notes_on_the_results": {"notes": ["In r²SCAN+U the gap is under 0.3 eV, so the crystal was relaxed again in PBEsol+U, with a U of 6.2 eV on Ni. These results are for that crystal, and the structure that is given is the one from which it began. The new cell is 0.4% larger, and its gap on the k-mesh is 0.23 eV.", "The numbers that follow are only as calculated, and are too unsure to count as results. In PBEsol+U the least direct gap is only 0.30 eV, just under our limit of 0.3 eV, below which the response to a field may not be converged.", "Electronic permittivity ε∞, with the ions held: 9.89 along a, 9.06 along b and 10.94 along c, with a mean of 9.96. Well below the gap and above the vibrations, the mean gives a refractive index of 3.157, and the birefringence is 0.297. The least direct gap is only 0.30 eV in PBEsol+U, whose gaps are usually too narrow, and spin–orbit coupling is left out, so the electronic permittivity and the figures that follow from it may be far off.", "Born charges in e, as means over directions: Bi +5.08 (principal values +4.22, +4.91 and +6.11), Ni +1.79 (principal values +1.02, +2.12 and +2.22), O1 −1.97 (principal values −2.81, −2.15 and −0.96), O2 −2.00 (principal values −3.09, −1.73 and −1.18).", "Static permittivity, with the ions free and the cell held: 19.2 along a, 17.4 along b and 17.4 along c, with a mean of 18.0. Of the 8.03 that the ions add to the mean permittivity, 1.20 comes from the vibration at 205 cm⁻¹ (kinetic energy 48% O, 34% Ni and 18% Bi), 1.09 from that at 406 cm⁻¹ (89% O) and 1.01 from that at 379 cm⁻¹ (84% O and 12% Ni). The lowest vibration that adds 0.1 or more is at 118 cm⁻¹ (37% Bi, 37% Ni and 26% O), and adds 1.00. The polar vibrations' mean frequency, weighted by what each adds and taken over inverse squares, is 214 cm⁻¹.", "Optical vibrations at Γ, without the longitudinal shift, run from 49 to 590 cm⁻¹, and number 51. The lowest optical vibration's kinetic energy is 91% Bi, and the highest one's 99% O. With the field that a long polar wave brings, the highest frequency in any direction is 599 cm⁻¹.", "The remaining notes are on the crystal's structure and ground state.", "Another structure of this formula, one from the Materials Project in space group P4_2/mnm, lies 32 meV per atom below the crystal.", "The ground state's band edges weren't searched for again with spin–orbit coupling, so its gap with that may be too wide."]}, "run_times": {"this_property": ["PBEsol+U single point, 2 runs (36 atoms, 24 k-points, spin-polarised): 21 to 22 s each on 4 vCPUs (AMD EPYC).", "PBEsol+U single point, 2 runs (36 atoms, spin-polarised): 16 s (96 k-points) and 16 s (90 k-points) on 16 vCPUs (AMD EPYC).", "PBEsol+U search for the lowest filling of the orbitals (36 atoms, 8 k-points, spin-polarised, light settings): 29 s on 4 vCPUs (AMD EPYC).", "PBEsol+U relaxation (36 atoms, 54 k-points, spin-polarised, 5 steps): 25 s on 16 vCPUs (AMD EPYC).", "PBEsol+U single point with band energies, 2 runs (36 atoms, 90 k-points, spin-polarised): 72 s (bands at 69 k-points) and 76 s (bands at 11 k-points) on 16 vCPUs (Intel Xeon).", "PBEsol+U DFPT Γ-point phonons, permittivity and Born charges with their ground state (36 atoms, 90 k-points, 768-point k-mesh for the field's response in a reduced basis, spin-polarised): 4.7 h on 32 vCPUs (Intel Xeon).", "Together these used 151 vCPU-hours."]}}